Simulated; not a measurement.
{"formula": "Mg2C", "space_group": "Fm-3m", "property": "surface energy and band edges", "of": {"face": "(1 1 1)", "termination": "Mg, with C at 0.78 Å beneath it as cut"}, "method": {"name": "r²SCAN on a slab, with HSE06 for the band edges that are marked so", "program": "dft", "known_error": "In our tests on ten faces, ionisation energies were on average 0.4 eV off in HSE06 and 0.8 in r²SCAN, and up to 1.1 and 1.7 too low (MgO), and seven faces' affinities 0.3 and 0.4 eV off on average, and up to 0.9 and 1.2; the surface energy is untested."}, "notes": ["The cut breaks 15.7 Mg–C (2.35 Å) bonds per nm², for the two new faces together.", "The slab is bare and stoichiometric. A learned potential (PET-OMat) chose its cut and starting positions, from which r²SCAN relaxed it, with its middle held. A reconstruction may have been missed.", "The remaining notes are on the crystal's structure and ground state.", "The gap in r²SCAN is typically 20 to 30% too narrow, by our tests."], "structure": {"cell": {"a": 5.422}, "sites": [["Mg", "8c", 0.25, 0.25, 0.25], ["C", "4a", 0, 0, 0]], "relaxed_in": "r²SCAN", "starting_structure": "a calculated one from the Materials Cloud three-dimensional crystals database, as copied in the data set Massive Atomic Diversity", "slab": {"atoms": 21, "thickness_A": 21.9, "surface_cell": {"a": 3.83, "b": 3.83, "gamma": 120.0}}}, "values": {"surface_energy_J_per_m2": 0.96, "ionisation_energy_eV": 3.06, "electron_affinity_eV": 1.95, "ionisation_energy_hse06_eV": 3.24, "electron_affinity_hse06_eV": 1.84, "gap_at_face_eV": 1.11, "tensile_surface_stress_averaged_over_directions_N_per_m": 2.9, "outer_atoms_move_out_from_slab_middle_A": {"Mg": 0.01}}, "ground_state": {"method": "r²SCAN", "program": "dft", "energy_above_hull_meV_per_atom": 161, "magnetic_order": "none"}, "run_times": {"this_property": ["The learned potential PET-OMat, first guess at the structure, which DFT may not use (3 atoms): 8 s on 4 vCPUs (AMD EPYC).", "The learned potential PET-OMat, screening and relaxations of candidate slabs, 3 runs (at most 128 atoms): from 27 s (1 face) to 61 s (7 faces) on 16 vCPUs, summing to 2.2 min.", "r²SCAN relaxation in a fixed cell, 2 runs (25 k-points, cell with vacuum): 13 s (21 atoms, 2 steps) and 15 s (15 atoms, 4 steps) on 4 vCPUs (AMD EPYC).", "r²SCAN relaxation in a fixed cell, 6 runs (cell with vacuum): from 13 s (24 atoms, 15 k-points, 3 steps) to 2.4 min (66 atoms, 18 k-points, 5 steps) on 16 vCPUs (AMD EPYC), summing to 6.7 min.", "r²SCAN single point, 11 runs: from 2 s (3 atoms, 288 k-points) to 44 s (48 atoms, 10 k-points, cell with vacuum) on 4 vCPUs (AMD EPYC), summing to 2.6 min.", "r²SCAN single point, 5 runs (cell with vacuum): from 19 s (33 atoms, 48 k-points) to 51 s (66 atoms, 24 k-points) on 16 vCPUs (AMD EPYC), summing to 2.6 min.", "r²SCAN single point with band energies, 3 runs: from 1 s (3 atoms, 7×7×7 k-mesh, bands at 1 k-point) to 16 s (21 atoms, 36 k-points, bands at 16 k-points, cell with vacuum) on 4 vCPUs (AMD EPYC), summing to 19 s.", "r²SCAN single point with band energies, 3 runs (cell with vacuum): from 28 s (33 atoms, 48 k-points, bands at 33 k-points) to 1.7 min (66 atoms, 24 k-points, bands at 21 k-points) on 16 vCPUs (AMD EPYC), summing to 3.1 min.", "HSE06 single point with band energies, 2 runs (3 atoms, 7×7×7 k-mesh): 5 s (bands at 1 k-point) and 12 s (bands at 3 k-points) on 16 vCPUs.", "HSE06 single point, 4 runs (cell with vacuum): from 17 s (15 atoms, 16 k-points) to 9.9 min (48 atoms, 10 k-points) on 16 vCPUs (AMD EPYC), summing to 16 min.", "Together these used 8.4 vCPU-hours.", "These runs were for 4 cuts of its faces together."]}}